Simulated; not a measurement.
{"formula": "YPd3Zn2", "space_group": "P6/mmm", "property": "plasma frequency and Fermi velocity", "method": {"name": "r²SCAN", "program": "The DFT code and BoltzTraP2 26.3.1", "known_error": "In our tests on 28 metals, its plasma frequencies missed the measured ones by 13% in the median and were mostly too high, most of all in the magnets Fe and FeSn, at 1.7 and 2.6 times the measured."}, "notes": ["BoltzTraP2 interpolated the bands from 396 irreducible k-points. The sums over the Fermi surface are at 300 K, without spin–orbit coupling. The plasma frequency is Drude's, unscreened. All electrons are taken to have one mean free path λ, which isn't calculated. Correlations that make electrons heavier are left out."], "values": {"plasma_frequency_eV": 4.84, "rms_fermi_velocity_1e5_m_per_s": 6.06, "resistivity_times_mean_free_path_1e-16_ohm_m2": 14.1, "lowest_plasma_frequency_eV": 3.62, "highest_plasma_frequency_eV": 6.64, "resistivity_times_mean_free_path_along_best_axis_1e-16_ohm_m2": 8.72, "resistivity_times_mean_free_path_along_worst_axis_1e-16_ohm_m2": 20.4}, "structure": {"cell": {"a": 5.494, "c": 3.963}, "sites": [["Y", "1a", 0, 0, 0], ["Pd", "3g", 0.5, 0, 0.5], ["Zn", "2c", "1/3", "2/3", 0]], "relaxed_in": "r²SCAN", "starting_structure": "a calculated one from the Alexandria database"}, "ground_state": {"method": "r²SCAN", "program": "dft", "energy_above_hull_meV_per_atom": 62, "magnetic_order": "none"}, "notes_on_the_results": {"notes": ["The plasma frequency is 3.62 eV in the ab plane and 6.64 along c, with a root mean square of 4.84. On their own k-mesh, these sums have 0.42 states per eV and atom at the Fermi level.", "The resistivity times λ is 20.4 × 10⁻¹⁶ Ω m² in the ab plane and 8.72 along c, with a harmonic mean of 14.1.", "The remaining notes are on the crystal's structure and ground state.", "Another structure of this formula, one from Alexandria in space group P6_3/mmc, lies 48 meV per atom below the crystal."]}, "run_times": {"this_property": ["r²SCAN single point with band energies, 4 runs (6 atoms, 490 k-points): from 17 s (bands at 171 k-points) to 33 s (bands at 320 k-points) on 4 vCPUs (Intel Xeon), summing to 1.7 min.", "r²SCAN single point with band energies (6 atoms, 490 k-points, bands at 396 k-points): 13 s on 16 vCPUs (Intel Xeon).", "BoltzTraP2, band interpolation and Boltzmann transport, 3 runs (6 atoms, 6 bands): from 7 s (396 irreducible k-points) to 9 s (171 irreducible k-points) on 4 vCPUs (AMD EPYC), summing to 24 s.", "Together these used 12 vCPU-minutes."]}}